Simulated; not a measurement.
{"formula": "MgCdZn2Se4", "space_group": "I-42m", "property": "piezoelectric response", "method": {"name": "r²SCAN+rVV10, from the Berry phases and stresses of strained cells, the Born charges and the vibrations at Γ, at 0 K, with the response to a field in r²SCAN", "program": "dft", "known_error": "In our tests of r²SCAN on three crystals like wurtzite, d₃₃ was 2 to 20% from the measured one, and a soft crystal's coefficients, or those whose electrons' and atoms' parts largely cancel, can be much further off."}, "notes": ["The coefficients are the independent ones of one domain, in Voigt's notation, with x along a and y in the plane of a and b. e is for a held strain, and d for a free crystal.", "The remaining notes are on the crystal's structure and ground state.", "The gap in r²SCAN+rVV10 is typically 20 to 30% too narrow, by our tests."], "caution": "Some of these results are doubtful; see the notes after them.", "structure": {"cell": {"a": 5.795, "c": 11.774}, "sites": [["Mg", "2a", 0, 0, 0], ["Cd", "2b", 0, 0, 0.5], ["Zn", "4d", 0, 0.5, 0.25], ["Se", "8i", 0.2438, 0.2438, 0.1343]], "relaxed_in": "r²SCAN+rVV10", "starting_structure": "a calculated one from the Alexandria database"}, "values": {"largest_longitudinal_e_C_per_m2": 0.18, "largest_longitudinal_d_pC_per_N": 3.1, "largest_shear_d_pC_per_N": 6.1, "size_of_hydrostatic_d_pC_per_N": 0.0, "largest_longitudinal_g_mV_m_per_N": 39.0, "largest_thickness_coupling_k2_percent": 0.4, "largest_shear_thickness_coupling_k2_percent": 1.3, "largest_clamped_film_e31f_C_per_m2": 0.18, "largest_harvesting_figure_GPa": 0.4, "e_C_per_m2": {"e14": 0.17, "e36": 0.12}, "d_pC_per_N": {"d14": 6.1, "d36": 3.7}, "elastic_constants_GPa": {"C11": 74.6, "C12": 50.9, "C13": 51.2, "C33": 80.1, "C44": 28.7, "C66": 31.7}}, "ground_state": {"method": "r²SCAN+rVV10", "program": "dft", "energy_above_hull_meV_per_atom": 22, "magnetic_order": "none"}, "notes_on_the_results": {"notes": ["The longitudinal e is largest in size along (x, y, z) = (0.58, 0.58, 0.58), at +0.18 C/m². Of that, −0.70 comes from the electrons with the atoms held, and +0.88 from the atoms' shifts.", "A plate's most nearly longitudinal thickness vibration has a coupling k² of up to 0.4%, with the plate's normal along (x, y, z) = (0.58, 0.58, 0.57). Along it, the static permittivity with the cell held is 8.8, and the stiffness against stretching is 99 GPa. A shear thickness vibration's k² is up to 1.3%, with the normal along the lattice's [110]. Its motion is along (x, y, z) = (0.00, 0.00, 1.00), with an e of 0.17 C/m² in size and a stiffness at zero field of 28.7 GPa. The static permittivity along that normal is 8.8.", "In a film that its substrate holds in the plane, the transverse coefficient e₃₁,f, which is the charge on its faces for a stretch in the plane, is up to 0.18 C/m² in size, with the film's normal along (x, y, z) = (0.58, 0.58, 0.58). With that normal, e₃₁,f is −0.18 C/m² for a stretch along (x, y, z) = (−0.41, −0.41, 0.81), against −0.14 for one across that. Of the −0.18, +0.64 comes from the electrons with the atoms held, and −0.82 from the atoms' shifts. The harvesting figure e₃₁,f²/ε is up to 0.4 GPa, with the normal along (x, y, z) = (0.57, 0.57, 0.58), where the film's relative permittivity is 8.8.", "In size, the largest longitudinal d is 3.1 pC/N, along (x, y, z) = (0.58, 0.58, 0.58). The largest voltage coefficient g of a plate with electrodes on its faces, which is d over the free crystal's permittivity, both along its normal, is 39.0 mV m/N, along (x, y, z) = (0.58, 0.58, 0.58). The largest shear coefficient of any cut is 6.1 pC/N in size, with the field along a, and the shear in the plane normal to the field. The crystal isn't polar, so an equal pressure on all sides gives no polarisation.", "The electrons' and the atoms' parts largely cancel, so e and the figures that follow from it are rough."]}, "run_times": {"this_property": ["r²SCAN+rVV10 finite-difference Γ-point phonons with their ground state (8 atoms, 75 k-points): 38 s on 16 vCPUs (AMD EPYC).", "r²SCAN DFPT permittivity and Born charges with their ground state (8 atoms, 75 k-points, further k-points of its own for the field's response): 64 s on 4 vCPUs (AMD EPYC).", "r²SCAN+rVV10 single point with Berry-phase polarisation, 5 runs (8 atoms, 6×6×6 k-mesh): 58 to 99 s each on 4 vCPUs (AMD EPYC), summing to 6.6 min.", "Together these used 41 vCPU-minutes."]}}